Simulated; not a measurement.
{"formula": "C9H8N4", "space_group": "P2_1", "property": "refractive index and optical absorption", "method": {"name": "r²SCAN+rVV10 by independent particles, moved to HSE06's gap, without excitons, local fields, phonons or spin–orbit coupling", "program": "dft", "known_error": "In our tests on three crystals of molecules or rare-gas atoms the refractive index was 6 to 9% too high, partly because their relaxed cells are denser than the measured ones."}, "notes": ["Local fields, which are strong in a molecule or a molecular ion, would lower the index most along its bonds, and can halve the birefringence.", "The onsets rest on HSE06's gap, which is too narrow in such crystals, and leave out excitons, which lower a real edge and so take back much of that error, or reverse it. In our two tests, that gap lay 0.3 and 0.4 eV above the measured edge of absorption.", "Coordinates of k are in the reciprocal axes of the conventional cell.", "The remaining notes are on the crystal's structure and ground state.", "In a crystal of molecules, the gap in r²SCAN+rVV10 was typically 35 to 45% narrower than by G₀W₀ in our tests."], "structure": {"cell": {"a": 7.204, "b": 4.437, "c": 12.685, "beta": 103.86}, "sites": [["C", "2a", 0.0277, 0, 0.3267], ["C", "2a", 0.0757, 0.9076, 0.8349], ["C", "2a", 0.0901, 0.7911, 0.4111], ["C", "2a", 0.1287, 0.1246, 0.9212], ["C", "2a", 0.1521, 0.0814, 0.2594], ["C", "2a", 0.199, 0.8211, 0.767], ["C", "2a", 0.2701, 0.6676, 0.4287], ["C", "2a", 0.3349, 0.948, 0.2778], ["C", "2a", 0.3922, 0.7451, 0.3612], ["H", "2a", -0.0067, 0.7316, 0.4613], ["H", "2a", 0.0224, 0.1758, 0.967], ["H", "2a", 0.2553, 0.4277, 0.0847], ["H", "2a", 0.3394, 0.9247, 0.7795], ["H", "2a", 0.3181, 0.5106, 0.495], ["H", "2a", 0.4282, 1.0099, 0.2256], ["H", "2a", 0.4684, 0.5279, 0.0465], ["H", "2a", 0.4671, 0.1429, 0.6245], ["N", "2a", 0.0967, 0.286, 0.1788], ["N", "2a", 0.1506, 0.6231, 0.6893], ["N", "2a", 0.2949, 0.2538, 0.9441], ["N", "2a", 0.3324, 0.4469, 0.0263]], "relaxed_in": "r²SCAN+rVV10", "starting_structure": "a measured one from the Crystallography Open Database"}, "values": {"refractive_index_at_long_wavelengths": 2.04, "electronic_permittivity": 4.16, "refractive_index_at_589_nm": 2.27, "refractive_index_at_589_nm_by_polarisation": {"at 30° from c": 1.92, "along b": 2.35, "at 44° from a": 2.51}, "birefringence_at_long_wavelengths": 0.347, "birefringence_at_589_nm": 0.593, "abbe_number": 4.0, "onset_of_direct_absorption_at_1_per_μm_eV": 2.99, "onset_above_band_gap_eV": 0.14, "onset_of_direct_absorption_at_10_per_μm_eV": 2.99, "direct_absorption_at_589_nm_per_μm": 0, "efficiency_of_an_ideal_solar_cell_0.5_μm_thick_by_direct_absorption_percent": 4.4}, "ground_state": {"method": "r²SCAN+rVV10", "program": "dft", "energy_above_hull_meV_per_atom": 244, "magnetic_order": "none"}, "notes_on_the_results": {"notes": ["Every transition is moved up by 0.68 eV, which makes the least direct gap 2.99 eV, as in HSE06. The band gap in HSE06 is 2.86 eV, and without phonons nothing is absorbed between the two.", "The transition across r²SCAN+rVV10's least direct gap, at a point near k = (0.02, 0.45, 0.08), is allowed: its Kane energy 2|p|²/m is 1.59 eV, as a mean over polarisations. That is summed over the 2 transitions within about 0.03 eV of the lowest. Another strong transition lies only 0.05 eV higher, and isn't counted.", "Some polarisation reaches 1 per μm at 2.99 eV, and at 3.56 eV all of them do, a spread of 0.57 eV. The first polarisation lies along b and the last at 34° from c, 90° apart.", "Up to 10 eV, the mean ε₂, smoothed by 0.1 eV, has 6 peaks, of which the lowest in energy and the most prominent are 9.4 at 3.1 eV, 5.1 at 4.1 eV, 4.4 at 5.0 eV and 2.5 at 6.6 eV.", "Sunlight (AM1.5G) offers 2.7 mA/cm² above the band gap of 2.86 eV, of which a film 500 nm thick on a mirror, with no reflection at its front, absorbs 1.9 by direct transitions. With only the radiative loss of a perfect absorber with that gap, a film's efficiency would be 4.4%."]}, "run_times": {"this_property": ["HSE06 single point with band energies (42 atoms, 30 k-points, bands at 10 k-points): 83 s on 16 vCPUs (Intel Xeon).", "r²SCAN+rVV10 single point with independent-particle optics (42 atoms, 48 k-points, 24-point k-mesh for the optics, 162 bands, k·p interpolation between the k-points): 31 s on 16 vCPUs (Intel Xeon).", "r²SCAN+rVV10 single point with independent-particle optics (42 atoms, 48 k-points, 1 k-point for the optics, 54 empty bands): 35 s on 16 vCPUs (Intel Xeon).", "Together these used 40 vCPU-minutes."]}}